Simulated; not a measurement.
{"formula": "CaPdCl6", "space_group": "P-31c", "property": "one free layer's structure and bands, and the energy to peel it off the crystal", "method": {"name": "r²SCAN+rVV10, with HSE06 for the gap that is marked so", "program": "dft", "known_error": "In our tests its exfoliation energies lay within the wide scatter of measurements for three crystals and 35% under the one measurement for a fourth, the gaps of 11 monolayers were on average a fifth narrower than tunnelling spectra give on a substrate (which itself narrows them), and the ionisation energies of three dichalcogenides were within 0.15 eV of the usual values on a substrate, so that with the narrow gaps their affinities came out 0.4 to 0.6 eV too large, while wide-gap BN's ionisation energy was 1.5 eV too small. Those tests were all without HSE06."}, "notes": ["The layer's values leave out spin–orbit coupling.", "The shortest contact between the crystal's layers is Cl–Cl.", "The layer was relaxed with about 14 Å of vacuum between its images, keeping its symmetry, and wasn't tested for distortions or unstable vibrations. Its cell is converged to about 0.3% by its stress, with any steps made between relaxations in fixed cells.", "The space group and the ground state are the bulk crystal's, as are the sizes of the errors in the later notes, though their warnings about the method hold for the layer too.", "The remaining notes are on the crystal's structure and ground state.", "In our tests on compounds of Rh, Ir, Pd, Pt or Au with oxygen or a halogen, the gap in r²SCAN+rVV10 was typically 30 to 50% narrower than HSE06's, which may itself be too wide."], "caution": "Some of these results are doubtful; see the notes after them.", "structure": {"free_layer": {"layer_group_in_its_standard_setting": "p312", "cell": {"a": 6.491, "b": 6.491, "gamma": 120.0}, "columns": ["element", "x", "y", "height_Å"], "atoms": [["Ca", 0.0, 0.0, 0.0], ["Pd", 0.6667, 0.3333, 0.0], ["Cl", 0.3795, 0.0408, -1.381], ["Cl", 0.6613, 0.6205, -1.381], ["Cl", 0.9592, 0.3387, -1.381], ["Cl", 0.3795, 0.3387, 1.381], ["Cl", 0.6613, 0.0408, 1.381], ["Cl", 0.9592, 0.6205, 1.381]], "relaxed_in": "r²SCAN+rVV10"}, "bulk_crystal": {"cell": {"a": 6.491, "c": 11.368}, "sites": [["Ca", "2a", 0, 0, 0.25], ["Pd", "2c", "1/3", "2/3", 0.25], ["Cl", "12i", 0.041, 0.3784, 0.1284]], "relaxed_in": "r²SCAN+rVV10", "starting_structure": "a guess, made by putting other elements into another crystal's structure, and relaxing or resizing it with learned potentials"}}, "values": {"exfoliation_energy_meV_per_Å2": 11.2, "exfoliation_energy_meV_per_atom": 51, "exfoliation_energy_from_a_better_stacking_meV_per_Å2": 11.5, "layer_band_gap_eV": 2.04, "layer_gap_is_direct": null, "layer_least_direct_gap_eV": 2.05, "layer_least_direct_gap_at": "a point 0.8 of the way from Γ to K", "layer_band_gap_hse06_eV": 3.07, "layer_ionisation_energy_eV": 8.21, "layer_electron_affinity_eV": 6.17, "layer_magnetic_order": "none", "layer_thickness_between_outermost_nuclei_Å": 2.76, "layer_strain_when_freed_percent": 0.0, "layer_spacing_in_the_crystal_Å": 5.68, "shortest_contact_between_layers_Å": 3.48}, "ground_state": {"method": "r²SCAN+rVV10", "program": "dft", "energy_above_hull_meV_per_atom": 0, "magnetic_order": "none"}, "notes_on_the_results": {"notes": ["By an estimate from runs of rigid layers, the crystal would gain 0.3 meV/Å² by sliding its layers to another stacking.", "The layer's gap comes out indirect, with its valence top at K and its conduction bottom at a point 0.7 of the way from Γ to K, but by under 0.1 eV, too little for the method to settle.", "In HSE06, by the DFT code, at the same positions and without spin–orbit coupling, the layer's gap is 3.07 eV, direct or nearly so. The crystal's gap in HSE06 is 2.78 eV.", "The remaining notes are on the crystal's structure and ground state.", "The crystal's relaxation began in space group C2/c with 16 atoms in the primitive cell, and ended within 0.03 Å of the higher symmetry of space group P-31c."]}, "run_times": {"this_property": ["r²SCAN+rVV10 single point, 3 runs: from 13 s (16 atoms, 48 k-points) to 18 s (8 atoms, 16 k-points, cell with vacuum) on 4 vCPUs (Intel Xeon), summing to 45 s.", "r²SCAN+rVV10 single point, 6 runs (16 atoms, 48 k-points): 7 to 11 s each on 16 vCPUs, summing to 59 s.", "r²SCAN+rVV10 relaxation in a fixed cell, 2 runs (8 atoms, 16 k-points, cell with vacuum, 4 steps): 23 to 24 s each on 4 vCPUs (Intel Xeon).", "r²SCAN+rVV10 single point with band energies, 2 runs (8 atoms, 16 k-points, cell with vacuum): 28 s (bands at 18 k-points) and 33 s (bands at 19 k-points) on 4 vCPUs (Intel Xeon).", "HSE06 single point with band energies (8 atoms, 32 k-points, bands at 3 k-points, cell with vacuum): 50 s on 32 vCPUs (Intel Xeon).", "HSE06 single point with band energies (16 atoms, 24 k-points, bands at 5 k-points): 61 s on 16 vCPUs (Intel Xeon).", "Together these used 69 vCPU-minutes."]}}